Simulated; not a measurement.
{"formula": "Sr2Pd3Ga4Al", "space_group": "P-4m2", "property": "electric field gradients and quadrupole couplings", "method": {"name": "r²SCAN", "program": "our DFT code", "known_error": "In our tests on 74 crystals, 83 quadrupole couplings of various elements lay typically 10% from the measured ones, and within 25% four times in five, though small ones can be far off."}, "notes": ["The gradients are for atoms at rest. Vzz is the tensor's principal value of largest size. A coupling is the size of eQVzz/h, for the isotope's tabulated quadrupole moment Q (Stone, IAEA, INDC(NDS)-0833, 2021). A site's number counts its element's sites in the structure's order."], "caution": "Some of these results are doubtful; see the notes after them.", "values": {"sites": {"Sr": {"Vzz_1e21_V_per_m2": 2.59, "asymmetry": 0.25, "isotope": "87Sr", "quadrupole_coupling_size_MHz": 19.1, "highest_NQR_line_MHz": 3.16}, "Pd1": {"Vzz_1e21_V_per_m2": 3.03, "asymmetry": 0.0, "isotope": "105Pd", "quadrupole_coupling_size_MHz": 48.3, "highest_NQR_line_MHz": 14.5}, "Pd2": {"Vzz_1e21_V_per_m2": -3.59, "asymmetry": 0.01, "isotope": "105Pd", "quadrupole_coupling_size_MHz": 57.4, "highest_NQR_line_MHz": 17.2}, "Ga1": {"Vzz_1e21_V_per_m2": -2.18, "asymmetry": 0.0, "isotope": "69Ga", "quadrupole_coupling_size_MHz": 9.01, "highest_NQR_line_MHz": 4.5}, "Ga2": {"Vzz_1e21_V_per_m2": -2.82, "asymmetry": 0.0, "isotope": "69Ga", "quadrupole_coupling_size_MHz": 11.7, "highest_NQR_line_MHz": 5.83}, "Ga3": {"Vzz_1e21_V_per_m2": 2.1, "asymmetry": 0.2, "isotope": "69Ga", "quadrupole_coupling_size_MHz": 8.67, "highest_NQR_line_MHz": 4.37}, "Al": {"Vzz_1e21_V_per_m2": -0.97, "asymmetry": 0.0, "Vzz_axis": "along c", "isotope": "27Al", "quadrupole_coupling_size_MHz": 3.42, "highest_NQR_line_MHz": 1.03}}}, "structure": {"cell": {"a": 4.315, "c": 10.815}, "sites": [["Sr", "2g", 0, 0.5, 0.2523], ["Pd", "1a", 0, 0, 0], ["Pd", "2g", 0, 0.5, 0.6262], ["Ga", "1c", 0.5, 0.5, 0.5], ["Ga", "1d", 0, 0, 0.5], ["Ga", "2g", 0, 0.5, 0.865], ["Al", "1b", 0.5, 0.5, 0]], "relaxed_in": "r²SCAN", "starting_structure": "a calculated one from the Alexandria database"}, "ground_state": {"method": "r²SCAN", "program": "our DFT code", "energy_above_hull_meV_per_atom": 81, "magnetic_order": "none"}, "notes_on_the_results": {"notes": ["By Löwdin's projections, Al's p orbital along the axis of Vzz holds 0.75 electrons, and the two across it 0.69 each on average. These counts move charge from anions to cations, so they compare only between sites with like neighbours, and to about 0.03 electron. In our tests an imbalance of under 0.2 electron followed the gradient poorly.", "The gradient at Pd1 and Pd2 is what is left of large parts that cancel. In our repeats of gradients over 0.3 × 10²¹ V/m² that passed our other checks, our DFT code's and VASP's sizes differed by over a quarter at 3 of 36 sites of Pd and 12 of 55 of Pt.", "At Sr, Pd1, Pd2, Ga1, Ga2 and Ga3, a coarser mesh of k-points may change the gradient by up to a quarter, or by 0.04 × 10²¹ V/m² where it is small."]}, "run_times": {"this_property": ["Our DFT code, r²SCAN single point with electric field gradients, 2 runs (10 atoms): 16 s (968 k-points) and 24 s (1,960 k-points) on 16 vCPUs (AMD EPYC).", "Our DFT code, r²SCAN single point (10 atoms, 432 k-points): 36 s on 4 vCPUs (AMD EPYC).", "Together these used 13 vCPU-minutes."]}}